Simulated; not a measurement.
{"formula": "V5WMn4", "space_group": "P4/mmm", "property": "altermagnetism and spin splitting", "method": {"name": "r²SCAN", "program": "dft", "known_error": "Its classing of a given order agreed with a second analysis for all 137 antiferromagnets in our tests, so it is as sure as the calculated order and structure."}, "notes": ["The values leave out spin–orbit coupling.", "The remaining notes are on the crystal's structure and ground state.", "r²SCAN can give a metal moments that are too large, or that the real one lacks, and can choose the wrong order.", "r²SCAN's large moments on V made several metals' volumes over 5% too large in our tests."], "values": {"is_altermagnet": false, "largest_spin_moment_within_a_sphere_μB": 2.7}, "structure": {"cell": {"a": 3.005, "c": 14.943}, "sites": [["V", "1a", 0, 0, 0], ["V", "2g", 0, 0, 0.1985], ["V", "2g", 0, 0, 0.3967], ["W", "1d", 0.5, 0.5, 0.5], ["Mn", "2h", 0.5, 0.5, 0.0988], ["Mn", "2h", 0.5, 0.5, 0.2953]], "relaxed_in": "r²SCAN", "starting_structure": "a calculated one from the Alexandria database"}, "ground_state": {"method": "r²SCAN", "program": "dft", "energy_above_hull_meV_per_atom": 18, "magnetic_order": "antiferromagnetic"}, "notes_on_the_results": {"notes": ["In the calculated order, spins are opposed in all of the Mn2–V2 pairs at 2.57 Å and in all of the Mn1–V1 pairs at 2.59 Å. An element's sites are numbered as they come in the structure. The real crystal's pattern can be another.", "It isn't an altermagnet, since a translation takes one spin's atoms to the other's, which makes the two spins' bands the same at every k-point. None of the orders that were searched is one."]}}